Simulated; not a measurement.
{"formula": "Am4Cm6O19", "space_group": "Cm", "property": "orbital make-up of the electronic states", "method": {"name": "r²SCAN, with Löwdin's projections of the states", "program": "our DFT code", "known_error": "In our tests on 61 crystals, our DFT code and VASP agreed within 0.05 eV on a centre and 1 point on a share nine times in ten, but another choice of orbitals often changes a share by 10 to 60% of itself, and typically moves a centre by 0.1 eV, or by 0.3 for an early metal's d and 0.7 for a metal's p."}, "notes": ["Our DFT code projects the states on free atoms' orbitals, made orthogonal by Löwdin's method, and our own script averages over energy, so counts and shares are approximate.", "A shell's centre is the mean energy of the middle 80% of its filled states, over all its element's atoms, and its marks are the means around their 10% and 90% points. Its count includes its share of the bonds, so a formally empty shell has one too.", "What a shell has below the lowest energy that is counted, as in the 2s bands of N, O and F, is left out, so its count can be short.", "Energies are from the Fermi level, and states are counted down to −12 eV. A shell may have gaps between its marks, so its centre is a mean and needn't be a level. Weight in a distant band can pull a mark far out, and the centre too.", "In reality the 5f states of Am and Cm are much changed by spin–orbit coupling and by correlation, which are left out, so their figures are only a rough guide.", "Densities of states are of both spins, and are converged to about 5%, except beside narrow peaks and in dips. Those at the Fermi level are averaged over about 0.1 eV, so beside a steep edge they take in its tail.", "The rest of the states lies in shells that aren't named, such as most elements' outer s, or in no orbital, as between the atoms. Most metals' empty p shells aren't projected on, so their neighbours' counts and shares take in part of that weight.", "The d shells of Am and Cm are wide enough to take in part of the neighbours' states, so their weight in the filled states and at the Fermi level can be too high.", "The remaining notes are on the crystal's structure and ground state.", "Nearly all the compounds of Am and Cm from which the hull is built are copies of like elements' compounds, so a missing competing phase is likelier than usual.", "A partly filled 5f shell has several states in r²SCAN, and a calculation can end in one that is up to 0.1 eV per atom above the lowest, with another gap and another ranking of the magnetic orders. In our tests against measurement, r²SCAN bound trivalent americium too weakly, by about 0.8 eV for each Am atom, and tetravalent by 0.4. So it can make americium divalent where it really isn't.", "The ground state's moments on americium are the spins alone, without the orbital moments that spin–orbit coupling brings. In trivalent americium, the usual kind, the orbital moment cancels the spin, so americium may really have no moment.", "r²SCAN can give a metal moments that are too large, or that the real one lacks, and can choose the wrong order."], "caution": "The crystal's structure or ground state is in some doubt; see the notes after the results.", "values": {"filled_shells": {"Am 6d": {"electrons_per_atom": 1.3, "centre_eV": -4.07, "lower_mark_eV": -5.0, "upper_mark_eV": -2.2}, "Am 5f": {"electrons_per_atom": 5.9, "centre_eV": -1.57, "lower_mark_eV": -3.3, "upper_mark_eV": -0.5}, "Cm 6d": {"electrons_per_atom": 1.2, "centre_eV": -3.66, "lower_mark_eV": -4.7, "upper_mark_eV": -1.9}, "Cm 5f": {"electrons_per_atom": 6.9, "centre_eV": -1.76, "lower_mark_eV": -3.2, "upper_mark_eV": -0.7}, "O 2p": {"electrons_per_atom": 4.7, "centre_eV": -3.09, "lower_mark_eV": -4.6, "upper_mark_eV": -1.3}}, "states_at_the_fermi_level_per_eV_per_atom": 0.33, "mean_states_per_eV_per_atom_in_ranges_from_the_fermi_level": {"−1.5 to 0 eV": 0.87, "−0.3 to 0 eV": 0.58, "0 to 0.3 eV": 0.38, "0 to 1.5 eV": 0.26}, "shares_at_the_fermi_level_percent": {"O 2p": 39, "Cm 5f": 29, "Am 5f": 26, "Cm 6d": 1, "Am 6d": 1, "the rest": 3}, "states_at_the_fermi_level_per_eV_per_atom_of_its_element": {"Am 6d": 0.016, "Am 5f": 0.63, "Cm 6d": 0.019, "Cm 5f": 0.47, "O 2p": 0.2}}, "structure": {"cell": {"a": 6.643, "b": 19.153, "c": 6.646, "beta": 109.22}, "sites": [["Am", "4b", 0, 0.199, 0], ["Am", "4b", 0.0035, 0.2988, 0.502], ["Cm", "2a", 0.0268, 0, 0.0048], ["Cm", "2a", 0.4982, 0, 0.4779], ["Cm", "4b", -0.0015, 0.3918, 0.0052], ["Cm", "4b", 0.0028, 0.0987, 0.5003], ["O", "2a", 0.1334, 0, 0.3685], ["O", "2a", 0.4013, 0, 0.1013], ["O", "2a", 0.8611, 0, 0.643], ["O", "4b", 0.1284, 0.2969, 0.8688], ["O", "4b", 0.1187, 0.3934, 0.376], ["O", "4b", 0.1369, 0.1954, 0.3734], ["O", "4b", 0.1273, 0.1069, 0.8825], ["O", "4b", 0.3571, 0.406, 0.1055], ["O", "4b", 0.373, 0.2949, 0.6226], ["O", "4b", 0.379, 0.2082, 0.1307], ["O", "4b", 0.3994, 0.0924, 0.6493]], "relaxed_in": "r²SCAN", "starting_structure": "a guess, made by putting other elements into another crystal's structure, with its cell estimated from like compounds, by learned potentials and a fit to DFT's volumes"}, "ground_state": {"method": "r²SCAN", "program": "our DFT code", "energy_above_hull_meV_per_atom": 18, "magnetic_order": "ferromagnetic"}, "notes_on_the_results": {"notes": ["Within 1.5 eV of the Fermi level the density of states, per eV and atom and averaged over about 0.1 eV, is highest (2.05) at the lower end of that range. Within 1.5 eV of the Fermi level it is lowest (0.055) at +0.80 eV.", "The remaining notes are on the crystal's structure and ground state.", "r²SCAN puts the filled 5f levels of americium too high and the empty ones too low, which can close a gap, and then makes its magnetic order unreliable. Such salts are usually insulators, so the real crystal may well have a gap.", "Spin–orbit coupling takes the ground state's density of states at the Fermi level from 0.33 to 0.41 per eV per atom."]}, "run_times": {"this_property": ["Our DFT code, r²SCAN single point with density of states (29 atoms, 6×6×6 k-mesh, 11×11×11 k-mesh for the density of states, spin-polarised): 3.2 h on 16 vCPUs (Intel Xeon)."]}}